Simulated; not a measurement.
{"formula": "AgNbO3", "space_group": "Pm-3m", "property": "lattice thermal conductivity", "of": {"temperature_K": 300}, "method": {"name": "harmonic phonons by finite displacements in r²SCAN", "program": "Our DFT code for the forces and phonopy 4.13 for the interpolation, with our own scripts for the force constants and sums", "known_error": "In our tests of r²SCAN, 11 of 136 crystals with a measured structure had an imaginary mode, and in 7 crystals whose lowest mode was at 20i to 73i cm⁻¹, VASP's lay within 9 cm⁻¹ of it."}, "notes": ["The remaining notes are on the crystal's structure and ground state.", "A real form can lie above another if it is made at high pressure or temperature. DFT can also misrank two forms, as r²SCAN puts rutile above anatase, and hcp Co above bcc.", "r²SCAN puts Cu's and Ag's filled d levels too high, so such a compound's gap is typically 0.8 to 1.5 eV too narrow, and can close."], "caution": "Some of these results are doubtful; see the notes after them.", "values": {"conductivity_W_per_m_K": null}, "structure": {"cell": {"a": 3.961}, "sites": [["Ag", "1a", 0, 0, 0], ["Nb", "1b", 0.5, 0.5, 0.5], ["O", "3c", 0, 0.5, 0.5]], "relaxed_in": "r²SCAN", "starting_structure": "a calculated one from the Materials Project"}, "ground_state": {"method": "r²SCAN", "program": "our DFT code", "energy_above_hull_meV_per_atom": 45, "magnetic_order": "none"}, "notes_on_the_results": {"notes": ["No conductivity was calculated, since the Boltzmann equation needs every phonon to be real.", "There are imaginary modes at 6 of the 6 wavevectors that were calculated. The lowest calculated mode is 191i cm⁻¹ at Γ. It has 69% of its kinetic energy on O and 30% on Nb. O moves furthest. So the crystal would distort at 0 K, unless zero-point motion prevents it. Heat can make such a structure stable, which harmonic phonons can't show.", "The remaining notes are on the crystal's structure and ground state.", "The crystal lies 45 meV per atom above another structure of this formula, one built by analogy in space group C2/m.", "Another structure of this formula, a measured one (COD 1100916) in space group Pbcm, lies 29 meV per atom below the crystal."]}, "run_times": {"this_property": ["Our DFT code, r²SCAN single point, 10 runs: from 7 s (5 atoms, 8×8×8 k-mesh) to 35 s (10 atoms, 256 k-points) on 4 vCPUs (AMD EPYC), summing to 3.8 min.", "Our DFT code, r²SCAN single point, 6 runs (20 atoms, 128 k-points): 14 to 21 s each on 16 vCPUs (AMD EPYC), summing to 1.7 min.", "Our DFT code, r²SCAN DFPT permittivity and Born charges with their ground state (5 atoms, 256 k-points, further k-points of its own for the field's response): 12 s on 4 vCPUs (AMD EPYC).", "phonopy, phonon spectrum and thermal properties from given force constants (5 atoms): 2 s on 4 vCPUs (AMD EPYC).", "phonopy, phonon density of states from given force constants (5 atoms): 2 s on 4 vCPUs (AMD EPYC).", "Together these used 44 vCPU-minutes."]}}